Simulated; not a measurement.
{"formula": "Cs2LiScI6", "space_group": "P-3m1", "property": "Seebeck coefficient against doping and temperature", "of": {"carriers": "electrons"}, "method": {"name": "Boltzmann equation at a constant relaxation time, on HSE06's bands with spin–orbit coupling, as our own script fitted them to its levels and r²SCAN's", "program": "The DFT code and BoltzTraP2 26.3.1", "known_error": "In our only tests with gaps over 1 eV in r²SCAN, on three oxides and TiCoSb, whose gaps reach 2.2 eV, it fell short of all 14 measured coefficients, typically by a third."}, "notes": ["BoltzTraP2 interpolated the bands from 68 k-points that symmetry leaves distinct, and misses further points near the edges by about 3 meV.", "Each mass is that of one parabolic band with as many electrons and the same conductivity or Seebeck coefficient.", "The values without an axis are for grains of all orientations side by side.", "While one sign of carrier conducts, the coefficient depends on how the relaxation time changes with energy, and not on its length. The second set of values has scattering in proportion to the density of states, which in doped crystals missed measurements by more, nearly always falling short, and sometimes had the wrong sign.", "The highest power factor is sought among the dopings of 10¹⁷ to 10²¹ per cm³ that give the coefficient the carriers' own sign, and leave the Fermi level within 0.5 eV of the gap.", "Doping only moves the Fermi level in the static crystal's bands, which is crude at 10²¹ per cm³. Phonon drag and polarons are left out, and whether the crystal can be so doped or so heated isn't calculated.", "The remaining notes are on the crystal's structure and ground state.", "The gap of a halide in r²SCAN+rVV10 is typically 25 to 35% too narrow, by our tests."], "values": {"net_doping_per_cm3": [1e+18, 1e+19, 1e+20, 1e+21], "seebeck_coefficient_microvolt_per_K": {"300 K": [-580, -384, -204, -85], "600 K": [-705, -507, -313, -140], "900 K": [-759, -561, -364, -174]}, "seebeck_coefficient_with_scattering_by_density_of_states_microvolt_per_K": {"300 K": [-491, -295, -115, 0], "600 K": [-609, -411, -217, -54], "900 K": [-678, -480, -283, -102]}, "seebeck_coefficient_by_axis_microvolt_per_K": {"a": {"300 K": [-579, -383, -204, -90], "600 K": [-711, -513, -319, -150], "900 K": [-767, -569, -372, -183]}, "c": {"300 K": [-582, -386, -204, -72], "600 K": [-688, -490, -295, -112], "900 K": [-735, -537, -339, -146]}}, "conductivity_over_relaxation_time_1e18_per_ohm_m_s": {"300 K": [0.013, 0.12, 1.1, 7.3], "600 K": [0.0075, 0.074, 0.72, 5.5], "900 K": [0.0051, 0.051, 0.5, 4.2]}, "conductivity_over_relaxation_time_by_axis_1e18_per_ohm_m_s": {"a": {"300 K": [0.013, 0.13, 1.2, 7.8], "600 K": [0.0081, 0.081, 0.78, 6.1], "900 K": [0.0057, 0.057, 0.56, 4.8]}, "c": {"300 K": [0.011, 0.11, 1.0, 6.4], "600 K": [0.0062, 0.062, 0.59, 4.2], "900 K": [0.0038, 0.038, 0.37, 2.9]}}, "fermi_level_above_the_conduction_band_bottom_eV": {"300 K": [-0.11, -0.05, 0.02, 0.12], "600 K": [-0.3, -0.18, -0.06, 0.08], "900 K": [-0.52, -0.34, -0.16, 0.04]}, "conductivity_mass_in_electron_masses": {"300 K": [2.2, 2.3, 2.5, 3.8], "600 K": [3.8, 3.8, 3.9, 5.2], "900 K": [5.6, 5.6, 5.7, 6.8]}, "seebeck_mass_in_electron_masses": {"300 K": [2.0, 2.0, 2.1, 3.0], "600 K": [2.6, 2.6, 2.6, 2.8], "900 K": [2.6, 2.6, 2.6, 2.5]}, "highest_power_factor_over_relaxation_time_1e10_W_per_m_K2_s": {"300 K": 5.9, "600 K": 11, "900 K": 13}, "doping_at_that_power_factor_per_cm3": {"300 K": 5e+20, "600 K": 6e+20, "900 K": 9e+20}, "seebeck_coefficient_at_that_power_factor_microvolt_per_K": {"300 K": -118, "600 K": -172, "900 K": -186}, "gap_of_these_bands_eV": 3.12}, "structure": {"cell": {"a": 8.154, "c": 6.892}, "sites": [["Cs", "2d", "1/3", "2/3", 0.2553], ["Li", "1a", 0, 0, 0], ["Sc", "1b", 0, 0, 0.5], ["I", "6i", 0.166, 0.834, 0.7437]], "relaxed_in": "r²SCAN+rVV10", "starting_structure": "a calculated one from the Materials Cloud three-dimensional crystals database, as copied in the data set Massive Atomic Diversity"}, "ground_state": {"method": "r²SCAN+rVV10", "program": "dft", "energy_above_hull_meV_per_atom": 0, "magnetic_order": "none"}, "notes_on_the_results": {"notes": ["The bands are r²SCAN's, corrected by a fit to HSE06's own levels at 34 k-points. Near the edges the fit misses a point that is left out of it by about 5 meV, on average.", "The bands have a gap of 3.12 eV, against a gap of 2.39 eV in r²SCAN with spin–orbit coupling.", "Within 0.3 eV of their bottom, the conduction bands have minima at Γ (one valley), at L (3 valleys, 0.15 eV higher), at A (one valley, 0.21 eV higher) and at A (one valley, 0.22 eV higher). Valleys with a barrier of under 15 meV between them count as one."]}, "run_times": {"this_property": ["r²SCAN single point, 2 runs (10 atoms): 11 s (36 k-points) and 15 s (150 k-points) on 4 vCPUs (AMD EPYC).", "r²SCAN single point with band energies, 2 runs (10 atoms, 36 k-points): 9 s (bands at 4 k-points) and 21 s (bands at 50 k-points) on 4 vCPUs (AMD EPYC).", "r²SCAN+SOC single point with band energies, 4 runs (10 atoms, 36 k-points): from 10 s (bands at 9 k-points) to 37 s (bands at 59 k-points) on 16 vCPUs (AMD EPYC), summing to 78 s.", "Gaussian-process model of a hybrid's correction to the bands, 3 runs: 1 s each on 4 vCPUs, summing to 3 s.", "HSE06+SOC single point with band energies, 2 runs (10 atoms, 12 k-points, light settings): 2.2 min (bands at 12 k-points) and 2.6 min (bands at 18 k-points) on 32 vCPUs (AMD EPYC).", "BoltzTraP2, band interpolation and Boltzmann transport (10 atoms, 12 bands, 68 irreducible k-points): 4 s on 4 vCPUs (Intel Xeon).", "BoltzTraP2, band interpolation and search for valleys (10 atoms, 12 bands, 68 irreducible k-points): 2 s on 4 vCPUs (Intel Xeon).", "Together these used 3.0 vCPU-hours."]}}